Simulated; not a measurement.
{"formula": "CuMg2WO6", "space_group": "P1", "property": "relaxed structure and formation energy", "method": {"name": "r²SCAN+U (U = 3 eV on Cu and 3 eV on W)", "program": "dft", "known_error": "On oxides, oxysalts and halides of mono- and divalent Cu in our tests, each left out of the fit of its elements' energies, it missed measured formation enthalpies by 0.02 eV per atom on average. Its competing phases and elements may have used any of our builds. Put on one zero, their energies agreed within 0.13 meV per atom in nine of ten, but about one magnetic run in fifty ended in another state."}, "notes": ["The values with spin–orbit coupling rest on a further run, with no atom moved and the spins started along c. All the others leave it out.", "The hull is built from a list of measured and predicted phases of these elements, in the same method. Most of those were relaxed by a learned potential and then loosely by DFT, which in a few left the potential's cell as it was.", "The energies of the metals with a U, and of O₂, F₂ and Cl₂, each have a shift that is fitted to measured formation enthalpies.", "A label such as Mg1 counts that element's sites, in the structure's order.", "The formation energy is relative to Cu's fitted energy, hcp Mg, W's fitted energy and O₂'s fitted energy.", "Its gap is called direct or indirect in the zone of the magnetic cell, which is twice as large as the crystal's primitive cell and folds its bands.", "The formation energy isn't corrected for spin–orbit coupling.", "In our tests on ten oxides and oxychlorides of divalent Cu, the gap in r²SCAN with a U missed measured ones by 0.4 eV on average, and was from 1.0 too narrow to 0.4 too wide.", "r²SCAN+U can choose the wrong magnetic order, or give one to a crystal that really has none."], "caution": "Some of these results are doubtful; see the notes after them.", "values": {"formation_energy_eV_per_atom": -2.247, "energy_above_hull_meV_per_atom": 87, "band_gap_eV": 1.62, "gap_is_direct": false, "least_direct_gap_eV": 1.66, "density_g_per_cm3": 5.94, "volume_Å3_per_atom": 10.96, "magnetic_order": "antiferromagnetic", "kind_of_order_is_decided_in_this_method": true, "net_moment_μB_per_formula_unit": 0.0, "band_gap_with_spin_orbit_eV": 1.61, "dimensions_of_bonding": 3, "is_polar": true, "nearest_neighbours_Å": {"W–O": 1.81, "Cu–O": 1.89, "Mg–O": 2.01}, "neighbours": {"Cu": "4 O (1 at 1.89, 2 at 1.90 and 1 at 2.70 Å) [CuO₄, with angles of 81 to 134°; 2 more O at 2.86 to 2.93 Å]", "Mg1 and Mg2": "6 O at 2.01 to 2.22 Å [MgO₆ octahedron, uneven bonds, angles 75 to 105°]", "W": "6 O at 1.81 to 2.08 Å [WO₆ octahedron, uneven bonds, angles 76 to 104°]", "O1 and O5": "1 W at 1.81 to 1.83 Å and 2 Mg at 2.05 to 2.22 Å", "O2, O4 and O6": "1 Cu at 1.89 to 1.90 Å, 2 Mg at 2.01 to 2.15 Å and 1 W at 2.03 to 2.08 Å", "O3": "1 W at 1.84 Å, 2 Mg at 2.10 and 2.14 Å and 1 Cu at 2.70 Å"}, "shortest_distances_of_other_pairs_Å": {"Mg–W": 2.91, "Cu–Mg": 3.09, "Cu–W": 3.36, "Mg–Mg": 3.73}, "lowest_mixture_of_other_formulas": [{"formula": "MgWO4", "space_group": "P2/c", "share_of_atoms": 0.6, "formation_energy_eV_per_atom": -2.603, "structure_is_from": "the Materials Project"}, {"formula": "CuO", "space_group": "C2/c", "share_of_atoms": 0.2, "formation_energy_eV_per_atom": -0.813, "structure_is_from": "the Materials Project"}, {"formula": "MgO", "space_group": "Fm-3m", "share_of_atoms": 0.2, "formation_energy_eV_per_atom": -3.047, "structure_is_from": "the Materials Project"}], "energy_above_that_mixture_meV_per_atom": 87}, "structure": {"cell": {"a": 5.061, "b": 5.191, "c": 5.613, "alpha": 62.35, "beta": 63.06, "gamma": 61.46}, "sites": [["Cu", "1a", 0, 0, 0], ["Mg", "1a", 0.238, 0.238, 0.2512], ["Mg", "1a", 0.7336, 0.7485, 0.7465], ["W", "1a", 0.5306, 0.5416, 0.3584], ["O", "1a", 0.161, 0.811, 0.5113], ["O", "1a", 0.3425, 0.6289, 0.0563], ["O", "1a", 0.4539, 0.1746, 0.5347], ["O", "1a", 0.6319, 0.935, 0.0615], ["O", "1a", 0.7983, 0.4771, 0.527], ["O", "1a", 0.9107, 0.3664, 0.0629]], "relaxed_in": "r²SCAN+U (U = 3 eV on Cu and 3 eV on W)", "before_relaxation": {"source": "a calculated one from the Materials Project", "space_group": "P1", "cell": {"a": 5.126, "b": 5.254, "c": 5.715, "alpha": 62.93, "beta": 63.94, "gamma": 61.41}, "sites": [["Cu", "1a", 0, 0, 0], ["Mg", "1a", 0.2433, 0.2432, 0.2387], ["Mg", "1a", 0.746, 0.7559, 0.7207], ["W", "1a", 0.5421, 0.5524, 0.3296], ["O", "1a", 0.1703, 0.8177, 0.4921], ["O", "1a", 0.351, 0.635, 0.0351], ["O", "1a", 0.4775, 0.1785, 0.5041], ["O", "1a", 0.6352, 0.9437, 0.0406], ["O", "1a", 0.8142, 0.4889, 0.4988], ["O", "1a", 0.9203, 0.3735, 0.0386]]}}, "notes_on_the_results": {"notes": ["DFT reaches this structure both by itself and after a learned potential has taken the relaxation's first steps. No distortion of lower symmetry was looked for, except any that an order of spins or orbitals brings, so the crystal may be unstable against one.", "Through its 4 O, Cu shares an edge with 1 Mg, and corners with 6 Mg and 4 W. Through its 6 O, Mg1 shares edges with 3 W, and corners with 4 Cu and 6 Mg (Mg–O–Mg 125 to 136°). Through its 6 O, Mg2 shares a face with 1 W, an edge with 1 Cu, and corners with 2 Cu, 6 Mg (Mg–O–Mg 125 to 136°) and 3 W. Through its 6 O, W shares a face with 1 Mg, edges with 3 Mg, and corners with 4 Cu and 3 Mg.", "Another structure of this formula, one from the Materials Project in space group P2_1/c, lies 1 meV per atom below the crystal, which counts as a tie, and its volume is about 4% smaller.", "Occupations of the d shells' natural orbitals, out of 1 for each spin, with U = 3 eV on Cu and 3 eV on W: Cu, majority 1.00 × 2, 0.99 × 3 and minority 1.00 × 2, 0.99, 0.98, 0.32; W, 0.40 × 2, 0.34 × 2, 0.33 in both spins.", "The electrons with a U may settle in several states, and this is the lowest that a search found in this cell."]}, "run_times": {"relaxation_and_ground_state": ["The learned potential PET-MAD, first guess at the structure, which DFT may not use (10 atoms): 13 s on 4 vCPUs (Intel Xeon).", "r²SCAN+U single point, 11 runs: from 13 s (10 atoms, 100 k-points, light settings) to 32 s (10 atoms, 100 k-points, spin-polarised) on 4 vCPUs (AMD EPYC), summing to 4.2 min.", "r²SCAN+U single point, 10 runs (spin-polarised): from 10 s (20 atoms, 40 k-points, light settings) to 86 s (20 atoms, 192 k-points) on 16 vCPUs, summing to 3.8 min.", "r²SCAN+U search for the lowest filling of the orbitals, 3 runs (spin-polarised, light settings): from 22 s (10 atoms, 3×3×3 k-mesh) to 33 s (20 atoms, 18 k-points) on 4 vCPUs (AMD EPYC), summing to 81 s.", "r²SCAN+U relaxation, 2 runs (10 atoms, spin-polarised): 17 s (60 k-points, 8 steps) and 30 s (100 k-points, 10 steps) on 16 vCPUs (AMD EPYC).", "r²SCAN+U single point with band energies, 3 runs (20 atoms, spin-polarised): from 21 s (32 k-points, bands at 14 k-points) to 69 s (192 k-points, bands at 133 k-points) on 16 vCPUs (AMD EPYC), summing to 2.2 min.", "r²SCAN+U+SOC single point with band energies (20 atoms, 32 k-points, bands at 14 k-points): 47 s on 16 vCPUs (AMD EPYC).", "Together these used 2.4 vCPU-hours."]}}